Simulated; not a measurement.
{"film": "amorphous SiOCN with 11% H", "guest": "Ca", "method": "Plane-wave PAW DFT in our DFT code, at Γ, in fixed periodic cells with one added atom of the guest. Many starts were proposed by a learned potential, and r²SCAN found every structure here, with a cutoff of 330 eV, coarse grids and a held total spin. Energies are single points at those structures, with a free spin and the program's search for lower electronic states, in r²SCAN, r²SCAN+rVV10 and PBEsol at 570 eV, and in HSE06 and DD-PBE0 at 510 eV. (The cutoffs are smooth, and the program's warnings quote their upper ends, 10% higher.) Another method may prefer another site, spin or path than r²SCAN's. DD-PBE0 is PBE0 with 1/ε∞ of exact exchange, here 0.36. A full shell with a wide gap was tested for a magnetic state only in r²SCAN. There is no spin–orbit coupling, and no thermal or zero-point term. A cell's highest filled and lowest empty Kohn–Sham levels are given where they lie at the guest, shifted for its images, which can put them outside the gap.", "cells": "The film is modelled by 5 periodic cells, with no surface, which were chosen from 12 for a low energy and a wide gap. Each was built from chosen groups, with no dangling bond, by Wooten, Winer and Weaire's bond switching on our own rough springs, at a chosen 2.25 g/cm³, so its chemistry is assumed, and a deposited film has more defects. The learned potential PET-MAD-S 1.6 then relaxed each, with or without a brief anneal, and kept whichever of 40 or more local disturbances lowered it, and r²SCAN+rVV10 relaxed it to zero stress. This record uses 3 of them.", "check_against_measurements": "We found no measured energy of solution or charge level to check these against. Ten ions' bonds in silica, two silicate glasses and As₂Se₃ were a mean of 3.7% from those in X-ray absorption, and mostly too long, which missed our mark of 3%. The measured ions have compensating charges nearby, which these lack, and six are in a glass of another composition.", "known_errors": "Cells scatter by a median 0.14 eV, and in 10 trials another seed's first search moved the stablest energy by a mean of 0.15 eV (each about 6% of a typical one), and at worst by 0.65 eV. In cells four times as large, 9 energies at charge +1 moved by a mean of 0.02 eV (about 1%), 16 at +2 by 0.10 eV (2%), and 10 at higher charges by 0.25 eV (5%), and at worst by 0.53 eV. About a tenth of charged sites have a potential that is centred away from the guest, and can be further off. VASP's r²SCAN, at the same structures, differed from 21 energies of solution by a mean of 0.04 eV (1.5%). A search twice as hard found a site over 0.1 eV lower for 16 of 81 charges, and ended that much higher for 3. Real films have rarer and deeper sites, and other defects, than a few small cells do, and their density may differ.", "film_alone": {"atoms_in_a_cell": {"Si": 40, "O": 40, "N": 18, "C": 10, "H": 14}, "density_g_per_cm3": 2.35, "r²SCAN_permittivity_at_Γ_as_a_median_of_three_cells": {"static": 4.79, "optical": 2.75}, "gap_at_Γ_eV": {"r²SCAN": 4.75, "r²SCAN+rVV10": 4.66, "PBEsol": 4.15, "HSE06": 5.63, "DD-PBE0": 7.36}}, "definitions": "An energy of solution is that of moving one atom from its own crystal (fcc Ca, relaxed in each semilocal method on a dense mesh), or from the vacuum, to the lowest site found in a cell. Any electrons go to or from the middle of that method's gap. A real contact sets another Fermi level, and each eV higher adds the charge × 1 eV, so a negative energy needn't mean that the metal dissolves. A charge is the whole cell's, and needn't be the guest's oxidation state. Its images are corrected by Kumagai and Oba's scheme. Charges from 0 to +2 were tried. A learned potential relaxed over 100 starts in a cell, in its voids and its bonds, and at each charge r²SCAN relaxed the lowest few and some others. In cell 3 r²SCAN also started from low sites found there for Sc. In cell 1 r²SCAN also started from low sites found there for Sr. The guest replaces no atom, so a slow reaction with the film could end lower. A charge has values only if r²SCAN leaves no loose electron, hole or spin in the film in at least half of the cells, though the film's own bonds may take up or give a pair of electrons. A level under 0 or over the gap lies in a band. Two of the film's atoms count as bonded up to 0.33 Å over their covalent radii's sum, unless both are Si, Ge, B or P and they share two or more N, O or C neighbours. A bond is listed as broken or made only if their distance also changes by over 0.5 Å, and a metal's contacts with metals, Si or Ge aren't listed.", "stablest_charge_at_mid-gap": {"r²SCAN": "0", "r²SCAN+rVV10": "0", "PBEsol": "0", "HSE06": "0", "DD-PBE0": "+2"}, "its_mean_energy_of_solution_eV": {"from_its_crystal": {"r²SCAN": -2.01, "r²SCAN+rVV10": -2.17, "PBEsol": -1.65}, "from_the_free_atom": {"r²SCAN": -4.12, "r²SCAN+rVV10": -4.41, "PBEsol": -3.76, "HSE06": -3.42, "DD-PBE0": -3.51}}, "mean_charge_levels_over_the_valence_edge_eV": {"r²SCAN": {"+2/0": 2.01}, "r²SCAN+rVV10": {"+2/0": 2.02}, "PBEsol": {"+2/0": 1.87}, "HSE06": {"+2/0": 2.74}, "DD-PBE0": {"+2/0": 3.7}}, "methods_agree_on": {"the_stablest_charge": false, "the_sign_from_its_crystal": true, "the_sign_from_the_free_atom": true}, "by_charge": {"0": {"mean_from_its_crystal_eV": {"r²SCAN": -2.01, "r²SCAN+rVV10": -2.17, "PBEsol": -1.65}, "mean_from_the_free_atom_eV": {"r²SCAN": -4.12, "r²SCAN+rVV10": -4.41, "PBEsol": -3.76, "HSE06": -3.42, "DD-PBE0": -3.47}, "r²SCAN_lowest_sites": {"cell 1": {"from_its_crystal_eV": -2.71, "film's_bonds_changed": {"broken": {"Si–N": 1, "N–H": 1}, "made": {"Si–H": 1}}, "neighbours_Å": "N 2.33, N 2.36, O 2.46, O 2.74", "guest's_Bader_charge_e": 1.64, "cell's_moment_μB": 0, "highest_filled_level": {"over_the_film's_valence_edge_eV": 0.27, "share_on_the_guest": 0.01}, "atoms_within_3.6_Å_of_the_guest_xyz": "N 0.30 -2.30 -0.16; N -0.25 0.31 -2.32; O -2.45 -0.12 0.19; O 1.64 -1.21 1.84; Si 1.76 -2.39 0.64; O -0.08 0.26 3.04; O 2.33 -0.32 -2.03; O 0.67 2.98 1.21; Si 1.20 0.06 -3.15; Si -0.41 -3.11 -1.45; H -1.57 -2.65 1.61; Si -1.64 1.01 -3.00; O -1.75 -2.36 -2.05; Si -3.13 -0.91 1.51"}, "cell 2": {"film's_bonds_changed": {"broken": {"Si–O": 1, "N–H": 1}, "made": {"Si–H": 1}}, "neighbours_Å": "O 2.07, O 2.59, O 2.60, N 2.63, O 2.73, O 2.94", "guest's_Bader_charge_e": 1.62, "cell's_moment_μB": 0, "highest_filled_level": {"over_the_film's_valence_edge_eV": 0.4, "share_on_the_guest": 0.0}}, "cell 3": {"from_its_crystal_eV": -1.8, "film's_bonds_changed": {"broken": {"Si–C": 1, "N–H": 1}, "made": {"Si–H": 1}}, "neighbours_Å": "O 2.37, C 2.39, O 2.40, O 2.43, H 2.56, O 2.65, O 2.80", "guest's_Bader_charge_e": 1.6, "cell's_moment_μB": 0, "highest_filled_level": {"over_the_film's_valence_edge_eV": 1.42, "share_on_the_guest": 0.1}, "atoms_within_3.6_Å_of_the_guest_xyz": "O -2.19 0.07 -0.91; C 2.07 1.11 0.43; O -0.90 -1.71 1.42; O -0.64 1.91 -1.36; H 1.64 -0.14 -1.96; O -1.30 0.61 2.23; O -0.27 2.58 1.04; H 2.37 1.56 -0.52; Si 1.30 2.30 1.48; H 2.89 0.56 0.88; Si -1.89 1.17 -2.19; Si -1.28 2.97 -0.18; Si -1.25 -0.88 2.86; Si -1.72 -2.97 0.75; Si -3.15 -1.23 -1.15"}}}, "+2": {"mean_from_its_crystal_eV": {"r²SCAN": -1.28, "r²SCAN+rVV10": -1.54, "PBEsol": -1.24}, "mean_from_the_free_atom_eV": {"r²SCAN": -3.39, "r²SCAN+rVV10": -3.77, "PBEsol": -3.34, "HSE06": -3.25, "DD-PBE0": -3.51}, "r²SCAN_lowest_sites": {"cell 1": {"from_its_crystal_eV": -1.17, "charge_correction_in_that_eV": 1.43, "film's_bonds_changed": "none", "neighbours_Å": "O 2.37, O 2.49, O 2.53, O 2.63, N 2.65", "guest's_Bader_charge_e": 1.71, "cell's_moment_μB": 0, "atoms_within_3.6_Å_of_the_guest_xyz": "O -0.23 -0.31 2.34; O 0.54 2.36 0.56; O 1.50 -1.69 1.14; O -2.50 -0.67 -0.43; N 0.06 -2.52 -0.82; H -0.71 -2.72 -0.19; N -0.32 -0.66 -3.09; Si 0.99 -1.46 2.70; O 2.92 1.41 0.48; Si 1.61 -2.86 -0.05; Si -0.41 -2.37 -2.50; O -1.25 3.13 -0.93; Si 2.05 2.58 1.20"}, "cell 2": {"from_its_crystal_eV": -1.69, "charge_correction_in_that_eV": 1.43, "film's_bonds_changed": "none", "neighbours_Å": "O 2.48, O 2.49, O 2.58, O 2.58, O 2.60, O 2.62, O 2.72, O 2.80", "guest's_Bader_charge_e": 1.72, "cell's_moment_μB": 0, "atoms_within_3.6_Å_of_the_guest_xyz": "O 0.30 -2.43 -0.43; O 2.45 -0.33 -0.26; O -2.00 -0.96 -1.30; O -0.87 2.08 1.26; O 1.35 -1.31 1.79; O 0.41 -0.84 -2.44; O -2.04 1.48 -1.01; O 1.97 1.14 1.63; Si 2.61 -0.34 1.39; Si 0.21 -2.43 -2.08; Si -2.28 2.33 0.36; Si -2.66 0.36 -2.05"}, "cell 3": {"from_its_crystal_eV": -0.99, "charge_correction_in_that_eV": 1.46, "film's_bonds_changed": "none", "neighbours_Å": "O 2.48, O 2.49, O 2.55, H 2.60, N 2.64, H 2.67, O 2.82, O 2.96", "guest's_Bader_charge_e": 1.71, "cell's_moment_μB": 0, "lowest_empty_level": {"over_the_film's_valence_edge_eV": 3.06, "share_on_the_guest": 0.32}, "atoms_within_3.6_Å_of_the_guest_xyz": "O -1.19 2.16 0.22; O 2.14 -0.59 -1.13; O 1.42 2.01 0.65; H 0.21 -0.50 2.54; N -2.57 -0.55 -0.15; H 0.33 1.27 2.33; O 1.19 -2.56 -0.09; O 1.31 1.67 -2.06; H -2.88 -0.21 -1.07; C 0.26 0.47 3.07; Si 0.13 3.09 0.52; Si 2.17 0.33 -2.51; O -2.15 -2.02 1.70; Si -2.64 -2.28 0.12; Si 2.65 -2.17 -0.81; O -2.52 0.77 2.36"}}}}, "charges_with_no_value": {"+1": "In r²SCAN a hole lies in the film, or in a new bond between its anions, in most or all of the cells."}, "doubts": ["Some of these results are doubtful; see the notes after them."], "notes_on_the_results": {"doubts": ["No lower charge than the stablest was tried."]}, "run_times": ["the guest's starting places, by geometry alone, 3 runs: 14 to 16 s each on 4 vCPUs (Intel Xeon).", "relaxations with a learned potential, and not DFT, 18 runs (123 atoms): 7 to 35 s each on one shared H100.", "relaxations at each charge, in r²SCAN at the searches' cutoff, in our DFT code, 3 runs (123 atoms): 1,008 to 1,529 s each on 8 vCPUs (AMD EPYC 9755).", "relaxations at each charge, in r²SCAN at the searches' cutoff, in our DFT code, 6 runs (123 atoms): 39 to 147 s each on 4 vCPUs (AMD EPYC 9755, Intel Xeon).", "relaxations of the film with the guest taken out, in r²SCAN at the searches' cutoff, in our DFT code, 4 runs (122 atoms): 106 to 245 s each on 4 vCPUs (AMD EPYC 9755, Intel Xeon).", "single points in r²SCAN, with the search for lower states, in our DFT code, 4 runs (122 atoms): 53 to 314 s each on 8 vCPUs (AMD EPYC 9755).", "single points in r²SCAN, then r²SCAN+rVV10, then PBEsol, with the search for lower states, in our DFT code, 9 runs (122 to 123 atoms): 45 to 258 s each on 8 vCPUs (AMD EPYC, AMD EPYC 9755, Intel Xeon).", "single points in HSE06, then DD-PBE0, with the search for lower states, in our DFT code, 3 runs (122 atoms): 16 to 19 s each on one H200.", "single points in HSE06, then DD-PBE0, with the search for lower states, in our DFT code, 6 runs (123 atoms): 15 to 23 s each on one H100.", "the free atom in r²SCAN, in our DFT code (1 atoms): 54 s on 8 vCPUs (AMD EPYC).", "the free atom in r²SCAN+rVV10, in our DFT code (1 atoms): 56 s on 8 vCPUs (AMD EPYC).", "the free atom in PBEsol, in our DFT code (1 atoms): 7 s on 8 vCPUs (AMD EPYC).", "the free atom in HSE06, in our DFT code (1 atoms): 33 s on 8 vCPUs (AMD EPYC).", "the free atom in DD-PBE0, in our DFT code (1 atoms): 59 s on 8 vCPUs (AMD EPYC).", "the guest's own crystal, relaxed in r²SCAN, in our DFT code (1 atoms): 35 s on 8 vCPUs (AMD EPYC).", "the guest's own crystal, relaxed in r²SCAN+rVV10, in our DFT code (1 atoms): 47 s on 8 vCPUs (AMD EPYC).", "the guest's own crystal, relaxed in PBEsol, in our DFT code (1 atoms): 14 s on 8 vCPUs (AMD EPYC)."]}